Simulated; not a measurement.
{"formula": "CeRhAs", "space_group": "Pnma", "property": "the elastic constants, and the bulk, shear and Young's moduli", "method": {"name": "small strains, starting from the crystal as relaxed in OFR2", "program": "VASP 6.6.1", "run_in": "OFR2", "as_run": ["VASP strained the relaxed crystal, in OFR2."], "by_quantity": ["bulk modulus: OFR2, Hill's mean"], "in_general": "The cell is strained slightly along each independent direction, its atoms are relaxed, and the elastic constants are read from the stresses, in the ground state's own method and magnetic order. The moduli are Hill's means for a dense polycrystal at 0 K. They say how a perfect crystal gives at first, and nothing of when it yields or breaks. Our DFT code, VASP or ABINIT gives the forces and stresses, and our own scripts fit the constants to them. Outside our DFT code they also relax the atoms, and they correct VASP's stress for its cutoff."}, "notes": ["VASP strained the relaxed crystal, in OFR2."], "caution": "Some of these results are doubtful; see the notes after them.", "values": {"bulk_modulus_in_GPa": 114, "shear_modulus_in_GPa": 34, "Young's_modulus_in_GPa": 92}, "structure": {"cell": {"a": 7.548, "b": 4.384, "c": 7.147}, "sites": [["Ce", "4c", -0.0099, 0.25, 0.2282], ["Rh", "4c", 0.2527, 0.25, 0.5613], ["As", "4c", 0.2843, 0.25, 0.9069]], "relaxed_in": "OFR2", "starting_structure": "a measured one from the Crystallography Open Database"}, "notes_on_the_results": {"notes": ["Elastic constants in GPa (atoms relaxed under strains of about 2%, x along a and y in the plane of a and b): C₁₁ = 120, C₁₂ = 62.9, C₁₃ = 91.3, C₂₂ = 184, C₂₃ = 160, C₃₃ = 224, C₄₄ = 30.4, C₅₅ = 37.8, C₆₆ = 39.7.", "A polycrystal, by Hill's mean: bulk modulus 114 GPa, shear modulus 33.7 GPa, Young's modulus 92.0 GPa, Poisson's ratio 0.37.", "A strain moves atoms by up to 0.07 Å, so a constant may depend on the strain's size."]}, "run_times": {"this_calculation": ["The learned potential PET-OMat, finite-difference Hessian to precondition DFT's relaxation, 7 runs (12 atoms): 9 to 10 s each on 4 vCPUs (AMD EPYC), summing to 65 s.", "VASP, OFR2 relaxation in a fixed cell for the elastic constants, 7 runs (12 atoms, 832 k-points): from 19 min (2 steps) to 2.6 h (5 steps) on 32 vCPUs, summing to 11 h.", "VASP, OFR2 single point for the elastic constants (12 atoms, 832 k-points): 21 min on 16 vCPUs (Intel Xeon).", "Together these used 352 vCPU-hours."]}}